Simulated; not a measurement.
{"formula": "Pd5Ga3", "space_group": "Pbam", "property": "plasma frequency and Fermi velocity", "method": {"name": "r²SCAN", "program": "The DFT code and BoltzTraP2 26.3.1", "known_error": "In our tests on 28 metals, its plasma frequencies missed the measured ones by 13% in the median and were mostly too high, most of all in the magnets Fe and FeSn, at 1.7 and 2.6 times the measured."}, "notes": ["BoltzTraP2 interpolated the bands from 396 irreducible k-points. The sums over the Fermi surface are at 300 K, without spin–orbit coupling. The plasma frequency is Drude's, unscreened. All electrons are taken to have one mean free path λ, which isn't calculated. Correlations that make electrons heavier are left out."], "caution": "The crystal's structure or ground state is in some doubt; see the notes after the results.", "structure": {"cell": {"a": 5.463, "b": 10.586, "c": 4.029}, "sites": [["Pd", "2a", 0, 0, 0], ["Pd", "4g", 0.0987, 0.2688, 0], ["Pd", "4h", 0.1878, 0.6046, 0.5], ["Ga", "2c", 0, 0.5, 0], ["Ga", "4h", 0.1514, 0.8541, 0.5]], "relaxed_in": "r²SCAN", "starting_structure": "a calculated one from the Materials Project"}, "values": {"plasma_frequency_eV": 3.65, "rms_fermi_velocity_1e5_m_per_s": 4.36, "resistivity_times_mean_free_path_1e-16_ohm_m2": 18.1, "lowest_plasma_frequency_eV": 3.45, "highest_plasma_frequency_eV": 3.93, "resistivity_times_mean_free_path_along_best_axis_1e-16_ohm_m2": 14.9, "resistivity_times_mean_free_path_along_worst_axis_1e-16_ohm_m2": 21.0}, "ground_state": {"method": "r²SCAN", "program": "dft", "energy_above_hull_meV_per_atom": 13, "magnetic_order": "none"}, "notes_on_the_results": {"notes": ["The plasma frequency is 3.93 eV along c, 3.55 along b and 3.45 along a, with a root mean square of 3.65.", "The resistivity times λ is 14.9 × 10⁻¹⁶ Ω m² along c, 19.7 along a and 21.0 along b, with a harmonic mean of 18.1.", "The remaining notes are on the crystal's structure and ground state.", "Learned potentials relaxed some other structures of this formula and put them higher, and DFT didn't calculate them, so one may still be lower."]}, "run_times": {"this_property": ["r²SCAN single point with band energies, 5 runs (16 atoms, 192 k-points): from 15 s (bands at 64 k-points) to 30 s (bands at 320 k-points) on 16 vCPUs (AMD EPYC), summing to 1.9 min.", "BoltzTraP2, band interpolation and Boltzmann transport, 3 runs (16 atoms, 7 bands): from 4 s (64 irreducible k-points) to 6 s (396 irreducible k-points) on 4 vCPUs (AMD EPYC), summing to 14 s.", "Together these used 32 vCPU-minutes."]}}